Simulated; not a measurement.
{"formula": "Ca9Ge3N2", "space_group": "P-3m1", "property": "surface energy and work function", "of": {"face": "(1 0 -1 0)", "terminations": ["CaGe, with 2 Ca at 1.02 Å beneath it as cut", "2 Ca, with CaGeN at 0.97 Å, 2 Ca at 1.92 Å and CaGeN at 2.88 Å beneath it as cut"]}, "method": {"name": "r²SCAN on a slab", "program": "dft", "known_error": "In our r²SCAN tests on four faces of Fe and Ni, work functions were 0.25 to 1.0 eV too low, and Fe's mean surface energy matched measurement; other magnets' are untested."}, "notes": ["The slab was started in the crystal's magnetic order, and no other was tried at the face.", "The surface stress is rough: in our test on one face of a metal, it went from 0.8 to 1.9 N/m with the mesh and the thickness.", "The cut breaks 17.6 Ca–Ge (3.38 to 3.45 Å) and 1.8 Ca–N (2.41 Å) bonds per nm², for the two new faces together.", "The slab's two sides differ, so its energy and stress are their means, and any pair of numbers is in the order of the terminations.", "The slab is bare and stoichiometric. A learned potential (PET-OMat) chose its cut and starting positions, from which r²SCAN relaxed it, with its middle held. A reconstruction may have been missed, and no other thickness was tried.", "The remaining notes are on the crystal's structure and ground state.", "r²SCAN can give a metal moments that are too large, or that the real one lacks, and can choose the wrong order."], "structure": {"cell": {"a": 6.795, "c": 8.347}, "sites": [["Ca", "3e", 0.5, 0, 0], ["Ca", "6i", 0.1733, 0.8267, 0.3235], ["Ge", "1a", 0, 0, 0], ["Ge", "2d", "1/3", "2/3", 0.66], ["N", "2d", "1/3", "2/3", 0.168]], "relaxed_in": "r²SCAN", "starting_structure": "a calculated one from the Alexandria database", "slab": {"atoms": 28, "thickness_A": 11.8, "surface_cell": {"a": 6.79, "b": 8.35, "gamma": 90.0}}}, "values": {"mean_surface_energy_J_per_m2": 0.78, "work_function_eV": [3.24, 3.01], "mean_tensile_surface_stress_averaged_over_directions_N_per_m": -0.1, "outer_atoms_move_out_from_slab_middle_A": [{"Ca": -0.3, "Ge": -0.4}, {"Ca": -0.27}]}, "ground_state": {"method": "r²SCAN", "program": "dft", "energy_above_hull_meV_per_atom": 1, "magnetic_order": "ferromagnetic"}, "notes_on_the_results": {"notes": ["Another cut of this face gives 0.79 J/m²."]}, "run_times": {"this_property": ["The learned potential PET-OMat, first guess at the structure, which DFT may not use (14 atoms): 7 s on 4 vCPUs (Intel Xeon).", "The learned potential PET-OMat, screening and relaxations of candidate slabs, 4 runs (at most 96 atoms): from 48 s (1 face) to 5.3 min (12 faces) on 16 vCPUs, summing to 8.6 min.", "r²SCAN relaxation in a fixed cell, 4 runs (spin-polarised, cell with vacuum, 5 steps): from 97 s (28 atoms, 36 k-points) to 11 min (42 atoms, 36 k-points) on 16 vCPUs (Intel Xeon), summing to 21 min.", "r²SCAN single point, 8 runs (spin-polarised): from 24 s (14 atoms, 8×8×8 k-mesh) to 8.7 min (28 atoms, 384 k-points) on 16 vCPUs, summing to 36 min.", "Together these used 17 vCPU-hours.", "These runs were for 4 cuts of its faces together."]}}